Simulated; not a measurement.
{"formula": "AgBiCuF6", "space_group": "C2/c", "property": "relaxed structure and formation energy", "method": {"name": "r²SCAN+U (U = 3 eV on Cu)", "program": "dft", "known_error": "On oxides, oxysalts and halides of mono- and divalent Cu in our tests, each left out of the fit of its elements' energies, it missed measured formation enthalpies by 0.02 eV per atom on average. Its competing phases and elements may have used any of our builds. Put on one zero, their energies agreed within 0.13 meV per atom in nine of ten, but about one magnetic run in fifty ended in another state."}, "notes": ["A learned potential took the relaxation's first steps, and DFT finished it. No distortion of lower symmetry was looked for, except any that an order of spins or orbitals brings, so the crystal may be unstable against one.", "The values with spin–orbit coupling rest on a further run, with no atom moved and the spins started along c. All the others leave it out. In our tests on four compounds of Pb, formation energies lay 0.12 eV per atom below measured enthalpies on average without the coupling, and 0.03 below with it.", "The hull is built from a list of measured and predicted phases of these elements, in the same method. Most of those were relaxed by a learned potential and then loosely by DFT, which in a few left the potential's cell as it was.", "The energies of the metals with a U, and of O₂, F₂ and Cl₂, each have a shift that is fitted to measured formation enthalpies.", "A label such as F1 counts that element's sites, in the structure's order.", "The formation energy is relative to fcc Ag, rhombohedral Bi, Cu's fitted energy and F₂'s fitted energy.", "Our list of phases has no other structure of this formula, so none was compared.", "In our tests on five chlorides and bromides, the gap in r²SCAN with a U was up to 1.5 eV too narrow. We have tested no fluoride, whose gap may be several eV too narrow.", "r²SCAN+U can choose the wrong magnetic order, or give one to a crystal that really has none.", "Where Cu is beyond divalent, the gap and the moments can be false: r²SCAN with a U gave both to LaCuO₃, whose films are paramagnetic metals (Wang et al., arXiv:2504.07369, 2025).", "With a U, an order of the d orbitals can distort a crystal far more than it really does."], "caution": "Some of these results are doubtful; see the notes after them.", "values": {"formation_energy_eV_per_atom": -1.969, "energy_above_hull_meV_per_atom": 95, "band_gap_eV": 1.64, "gap_is_direct": true, "least_direct_gap_eV": 1.64, "density_g_per_cm3": 5.97, "volume_Å3_per_atom": 15.29, "magnetic_order": "antiferromagnetic", "kind_of_order_is_decided_in_this_method": false, "net_moment_μB_per_formula_unit": 0.0, "formation_energy_with_spin_orbit_eV_per_atom": -1.904, "band_gap_with_spin_orbit_eV": 1.58, "dimensions_of_bonding": 3, "is_polar": false, "nearest_neighbours_Å": {"Cu–F": 1.92, "Bi–F": 2.17, "Ag–F": 2.36}, "neighbours": {"Ag": "6 F (2 at 2.36, 2 at 2.46 and 2 at 2.56 Å) [AgF₆ octahedron, angles 79 to 101°]", "Bi": "6 F (2 at 2.17, 2 at 2.28 and 2 at 2.41 Å) [BiF₆ octahedron, uneven bonds, angles 67 to 103°]", "Cu": "6 F (2 at 1.92, 2 at 1.94 and 2 at 2.32 Å) [CuF₆ octahedron, uneven bonds, angles 79 to 97°]", "F1": "1 Cu at 1.92 Å, 1 Bi at 2.41 Å and 1 Ag at 2.46 Å", "F2": "1 Cu at 1.94 Å, 1 Bi at 2.28 Å (Cu–F–Bi 107°) and 1 Ag at 2.56 Å", "F3": "1 Bi at 2.17 Å, 1 Cu at 2.32 Å and 1 Ag at 2.36 Å"}, "shortest_distances_of_other_pairs_Å": {"Bi–Cu": 3.39}, "lowest_mixture_of_other_formulas": [{"formula": "AgBi4F13", "space_group": "I-4", "share_of_atoms": 0.5, "formation_energy_eV_per_atom": -2.477, "structure_is_by_analogy": true}, {"formula": "AgCuF3", "space_group": "P-1", "share_of_atoms": 0.417, "formation_energy_eV_per_atom": -1.607, "structure_is_from": "the Materials Project"}, {"formula": "CuF2", "space_group": "P2_1/c", "share_of_atoms": 0.083, "formation_energy_eV_per_atom": -1.878, "structure_is_from": "the Materials Project"}], "energy_above_that_mixture_meV_per_atom": 95}, "structure": {"cell": {"a": 5.918, "b": 10.132, "c": 9.181, "beta": 91.2}, "sites": [["Ag", "4a", 0, 0, 0], ["Bi", "4e", 0, 0.3329, 0.25], ["Cu", "4e", 0, 0.6674, 0.25], ["F", "8f", 0.1391, 0.4686, 0.8663], ["F", "8f", 0.1592, 0.1957, 0.858], ["F", "8f", 0.1655, 0.1788, 0.3767]], "relaxed_in": "r²SCAN+U (U = 3 eV on Cu)", "before_relaxation": {"source": "a calculated one from the Alexandria database", "space_group": "P-31c", "cell": {"a": 5.832, "c": 9.711}, "sites": [["Ag", "2b", 0, 0, 0], ["Bi", "2c", "1/3", "2/3", 0.25], ["Cu", "2d", "2/3", "1/3", 0.25], ["F", "12i", 0.0285, 0.3714, 0.6354]]}}, "notes_on_the_results": {"notes": ["The lowest orders that were compared lie within 1 meV per magnetic atom of each other, so in this method the crystal would order only below about 10 K, if at all, unless other pairs of spins couple more strongly.", "The crystal's relaxation began in space group P-31c with 18 atoms in the primitive cell, and didn't keep that symmetry.", "Through its 6 F, Ag shares corners with 6 Bi and 6 Cu. Through its 6 F, Bi shares edges with 3 Cu, and corners with 6 Ag. Through its 6 F, Cu shares edges with 3 Bi, and corners with 6 Ag.", "The magnetic order is undecided, since the lowest states are too close to rank with confidence.", "The gap depends on the order: in r²SCAN+U and on the same k-points, another state, with a net moment of 1.0 μB per formula unit, has a gap that is 0.05 eV narrower.", "Occupations of the d shells' natural orbitals, out of 1 for each spin, with U = 3 eV on Cu: Cu, majority 1.00 × 2, 0.99 × 3 and minority 1.00 × 3, 0.99, 0.22.", "The electrons with a U may settle in several states, and this is the lowest that a search found in this cell. The orbitals with a U have less symmetry than the starting structure, and the atoms were free to follow.", "The band gap is direct, at the zone-boundary point k = (0, 1, 0). The conduction bands are as low at the zone-boundary point k = (0, 1, 0.5), to within 0.01 eV. Here k is in the reciprocal axes of the conventional cell."]}, "run_times": {"relaxation_and_ground_state": ["The learned potential PET-MAD, first guess at the structure, which DFT may not use (18 atoms): 13 s on 4 vCPUs (AMD EPYC).", "r²SCAN+U single point (18 atoms, 48 k-points, spin-polarised): 34 s on 4 vCPUs (AMD EPYC).", "r²SCAN+U search for the lowest filling of the orbitals, 3 runs (18 atoms, 12 k-points, spin-polarised, light settings): 20 s to 2.3 min each on 4 vCPUs (AMD EPYC), summing to 4.8 min.", "r²SCAN+U single point, 16 runs (18 atoms): from 15 s (45 k-points, light settings) to 42 s (48 k-points, spin-polarised) on 4 vCPUs (AMD EPYC), summing to 6.8 min.", "r²SCAN+U single point, 10 runs (spin-polarised): from 18 s (36 atoms, 21 k-points, light settings) to 35 s (18 atoms, 168 k-points) on 16 vCPUs (AMD EPYC), summing to 4.0 min.", "r²SCAN+U relaxation, 3 runs (18 atoms, spin-polarised): from 24 s (45 k-points, 10 steps) to 40 s (81 k-points, 9 steps) on 16 vCPUs (AMD EPYC), summing to 89 s.", "r²SCAN+U single point with band energies, 2 runs (18 atoms, 168 k-points, spin-polarised): 40 s (bands at 20 k-points) and 45 s (bands at 75 k-points) on 16 vCPUs (AMD EPYC).", "r²SCAN+U single point with band energies (18 atoms, 24 k-points, bands at 11 k-points, spin-polarised): 44 s on 4 vCPUs (AMD EPYC).", "r²SCAN+U+SOC single point with band energies (18 atoms, 24 k-points, bands at 11 k-points): 33 s on 16 vCPUs (AMD EPYC).", "Together these used 2.9 vCPU-hours."]}}